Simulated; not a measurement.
{"material": "Pm-3m Ni₃Ge(110) on P-6m2 NbN(10-10)", "family": "joints between two conductors", "design": {"substrate": "NbN P-6m2", "film": "Ni3Ge", "fit": 1}, "method": "One abrupt interface between two stoichiometric slabs in vacuum, at 0 K, with the film strained to the substrate. Indices are on the axes of each space group's standard setting. Each crystal was relaxed beforehand in r²SCAN+rVV10 in VASP. The learned potential PET-MAD ranked its faces and endings, and with D3 chose the arrangement, and but for magnetic metals and some other magnets set the film's thinning and inner displacements and each slab's far face, which DFT holds as they are. r²SCAN+rVV10 in our DFT code (PAW, 480 eV, dipole correction) relaxed up to 6 Å on each side of the interface, and the same atoms of each slab alone, for up to three pairs of endings. The values are those of the pair with the highest work of separation less the cost of its two cuts, which is the potential's less what the bare slabs gain in DFT.", "check_against_measurements": {"summary": "The works were compared with published values for 30 pairs. The 6 pairs of solid elements, whose values rest on estimated surface energies, were 0.27 J/m² off (root mean square), but the 24 of a metal on a carbide, nitride or boride, mostly measured as liquid drops and then raised by 28% (the median by which the solid metals' calculated surface energies exceed their liquids' measured surface tensions), were 1.3 J/m² too high on average, and their differences hardly beat predicting none (1.15 against 1.26 J/m²). The work functions of 41 faces, nearly all of elements, were 0.31 eV off, and 0.11 eV too low on average. Works between other compounds, and the distance, are unchecked. About a fifth of the library was added after this comparison: most of its magnets, ordered alloys and semimetals, every crystal of over 24 atoms, and those with Pr, Nd or a noble gas.", "properties": {"work of separation": {"bar": "missed, with an error in a change of 1.18 J/m², against a bar of 0.45 and 1.44 for predicting no change", "least_change_taken_as_resolved": "1.45 J/m²"}, "contact potential": {"bar": "missed, with an error in a change of 0.41 eV, against a bar of 0.30 and 0.82 for predicting no change", "least_change_taken_as_resolved": "0.45 eV"}}}, "warnings": ["Nothing tests how far the two crystals would react in time, or whether this interface could be grown. Other faces, endings or oxygen contents can give very different values."], "substrate": {"formula": "NbN", "space_group": "P-6m2", "lattice_lengths_A": [2.948, 2.948, 2.873], "face": "(10-10)", "cells_in_the_ending": 1, "outer_planes_before_relaxing": "N, Nb at 0.9 Å, N at 2.6 Å", "on_the_relaxed_bare_face": "each element's outermost atom lies at a depth of 0.0 Å for N and 0.6 Å for Nb", "bare_work_function_eV": 5.64}, "film": {"formula": "Ni3Ge", "space_group": "Pm-3m", "lattice_lengths_A": [3.523, 3.523, 3.523], "face": "(110)", "cells_in_the_ending": 1, "outer_planes_before_relaxing": "Ni₂, NiGe at 1.2 Å, Ni₂ at 2.5 Å", "on_the_relaxed_bare_face": "each element's outermost atom lies at a depth of 0.0 Å for Ni and 1.1 Å for Ge", "note": "The lattice lengths are the unstrained crystal's, and the bare levels the strained film's.", "bare_work_function_eV": 4.56}, "fit": "3 cells of Ni₃Ge(110) on 6 of NbN(10-10), with [1-11] along [1-210], in 50.8 Å² and 120 atoms; the film is strained by −0.1% and −3.4% in the plane and +1.7% along its normal", "values": {"work_of_separation_J_per_m2": 3.22, "shortest_distance_across_A": 1.89, "contact_potential_eV": -1.08}, "standard_errors": {}, "definitions": {"work_of_separation_J_per_m2": "The energy to part the interface into two relaxed slabs, with the film still strained.", "shortest_distance_across_A": "The shortest distance between an atom of the substrate and one of the film.", "contact_potential_eV": "The film's work function less the substrate's, on the bare faces that join."}, "search": ["the learned potential PET-MAD, with D3's dispersion, relaxed 32 placings of 2 pairs of endings, and has a work of separation of 3.33 J/m² for this one", "NbN ends, before relaxing and in one cell of its face, in N, Nb at 0.9 Å, N at 2.6 Å", "Ni₃Ge ends, before relaxing and in one cell of its face, in Ni₂, NiGe at 1.2 Å, Ni₂ at 2.5 Å"], "other_endings": ["in the same DFT with Ni₃Ge ending in NiGe, Ni₂ at 1.2 Å, NiGe at 2.5 Å, which ranks 1.48 J/m² behind: contact potential −0.99 eV and work of separation 1.74 J/m², with a bare work function of 4.65 eV for Ni₃Ge and Ni–N nearest across (its joined cell's furthest atom, of Ni, moved 0.42 Å)"], "bonding": "shortest distance across 1.89 Å (Ni–N, the film's atom first); contacts within 1.17 times their covalent radii and 0.7 Å of both atoms' shortest: Ni–N 11.8 per nm² at 1.89–1.94 Å, Ni–Nb 3.9 per nm² at 2.61 Å", "structure": {"cell_A": [[0.0, 5.896, 0.0], [-8.618, 0.0, 0.0], [0.0, 0.0, 38.4]], "symbols": "Nb N Nb N Nb N Nb N Nb N Nb N Nb N Nb N Nb N Nb N Nb N Nb N Nb N Nb N Nb N Nb N Nb N Nb N Nb N Nb N Nb N Nb N Nb N Nb N Nb N Nb N Nb N Nb N Nb N Nb N Ni Ge Ni Ni Ni Ge Ni Ni Ni Ge Ni Ni Ni Ge Ni Ni Ni Ge Ni Ni Ni Ge Ni Ni Ni Ge Ni Ni Ni Ge Ni Ni Ni Ge Ni Ni Ni Ge Ni Ni Ni Ge Ni Ni Ni Ge Ni Ni Ni Ge Ni Ni Ni Ge Ni Ni Ni Ge Ni Ni", "substrate_atoms": 60, "positions_from_the_learned_potential_A": [[-5.75, 2.95, 7.25], [-4.31, 1.47, 8.09], [-5.75, 1.47, 9.78], [-4.31, 5.9, 10.64], [-5.75, 2.95, 12.34], [-4.31, 1.47, 13.19], [-5.74, 1.48, 14.9], [-4.31, 0.0, 15.77], [-5.75, 0.01, 17.51], [-4.35, 1.56, 18.16], [-5.75, 5.89, 7.25], [-4.31, 4.42, 8.09], [-5.75, 4.42, 9.78], [-4.31, 2.95, 10.64], [-5.75, 5.9, 12.34], [-4.31, 4.42, 13.19], [-5.74, 4.43, 14.9], [-4.31, 2.96, 15.74], [-5.75, 2.96, 17.44], [-4.3, 4.43, 18.22], [-2.87, 2.95, 7.25], [-1.44, 1.47, 8.09], [-2.87, 1.47, 9.78], [-1.44, 5.9, 10.64], [-2.87, 2.95, 12.34], [-1.44, 1.47, 13.19], [-2.87, 1.47, 14.91], [-1.44, 5.89, 15.77], [-2.87, 5.89, 17.52], [-1.45, 1.46, 18.21], [-2.87, 5.89, 7.25], [-1.44, 4.42, 8.09], [-2.87, 4.42, 9.78], [-1.44, 2.95, 10.64], [-2.87, 5.9, 12.34], [-1.44, 4.42, 13.19], [-2.87, 4.42, 14.91], [-1.43, 2.94, 15.74], [-2.87, 2.95, 17.49], [-1.4, 4.34, 18.17], [-0.0, 2.95, 7.25], [-7.18, 1.47, 8.09], [-0.0, 1.47, 9.78], [-7.18, 5.9, 10.64], [0.0, 2.95, 12.34], [-7.18, 1.47, 13.19], [-8.62, 1.47, 14.9], [-7.18, 0.0, 15.75], [-8.61, 5.88, 17.5], [-7.16, 1.47, 18.15], [-0.0, 5.89, 7.25], [-7.18, 4.42, 8.09], [-0.0, 4.42, 9.78], [-7.18, 2.95, 10.64], [0.0, 5.9, 12.34], [-7.18, 4.42, 13.19], [-8.62, 4.42, 14.9], [-7.18, 2.95, 15.72], [-8.61, 2.94, 17.44], [-7.2, 4.43, 18.15], [-0.0, 1.02, 31.15], [-7.18, 2.99, 31.15], [-7.91, 4.95, 29.98], [-0.72, 2.99, 29.98], [-7.18, 2.99, 28.68], [-0.0, 1.02, 28.68], [-0.72, 2.99, 27.43], [-7.9, 4.95, 27.43], [-0.0, 1.02, 26.17], [-7.18, 2.99, 26.17], [-7.9, 4.95, 24.9], [-0.71, 2.98, 24.9], [-7.18, 2.99, 23.63], [-8.62, 1.03, 23.64], [-0.7, 3.01, 22.35], [-7.91, 4.96, 22.37], [-0.02, 1.05, 21.11], [-7.19, 2.98, 21.12], [-7.77, 4.88, 19.89], [-1.06, 3.33, 19.77], [-2.87, 2.99, 31.15], [-1.44, 4.95, 31.15], [-2.16, 1.02, 29.98], [-3.59, 4.95, 29.98], [-1.44, 4.95, 28.68], [-2.87, 2.99, 28.68], [-3.59, 4.95, 27.43], [-2.16, 1.02, 27.43], [-2.88, 2.99, 26.17], [-1.44, 4.95, 26.17], [-2.15, 1.01, 24.92], [-3.6, 4.96, 24.92], [-1.43, 4.94, 23.66], [-2.88, 2.98, 23.7], [-3.6, 4.94, 22.44], [-2.15, 1.03, 22.44], [-2.87, 2.99, 21.3], [-1.46, 5.06, 21.17], [-2.11, 1.14, 19.93], [-3.66, 4.83, 19.95], [-5.75, 4.95, 31.15], [-4.31, 1.02, 31.15], [-5.03, 2.98, 29.98], [-6.46, 1.02, 29.98], [-4.31, 1.02, 28.68], [-5.75, 4.95, 28.68], [-6.47, 1.02, 27.43], [-5.03, 2.99, 27.43], [-5.75, 4.95, 26.17], [-4.31, 1.02, 26.17], [-5.04, 2.99, 24.9], [-6.47, 1.02, 24.9], [-4.32, 1.03, 23.66], [-5.75, 4.94, 23.65], [-6.47, 1.01, 22.37], [-5.05, 2.96, 22.34], [-5.74, 4.92, 21.13], [-4.3, 0.91, 21.19], [-4.64, 2.61, 19.74], [-6.59, 1.07, 19.89]], "relaxed_positions_A": [[-5.75, 2.95, 7.25], [-4.31, 1.47, 8.09], [-5.75, 1.47, 9.78], [-4.31, 5.9, 10.64], [-5.75, 2.95, 12.34], [-4.31, 1.47, 13.19], [-5.74, 1.48, 14.9], [-4.31, 0.01, 15.77], [-5.75, 0.0, 17.49], [-4.34, 1.56, 18.13], [-5.75, 5.89, 7.25], [-4.31, 4.42, 8.09], [-5.75, 4.42, 9.78], [-4.31, 2.95, 10.64], [-5.75, 5.9, 12.34], [-4.31, 4.42, 13.19], [-5.75, 4.43, 14.9], [-4.31, 2.96, 15.74], [-5.75, 2.96, 17.45], [-4.28, 4.45, 18.19], [-2.87, 2.95, 7.25], [-1.44, 1.47, 8.09], [-2.87, 1.47, 9.78], [-1.44, 5.9, 10.64], [-2.87, 2.95, 12.34], [-1.44, 1.47, 13.19], [-2.87, 1.47, 14.91], [-1.44, 5.89, 15.77], [-2.87, 5.9, 17.5], [-1.47, 1.45, 18.18], [-2.87, 5.89, 7.25], [-1.44, 4.42, 8.09], [-2.87, 4.42, 9.78], [-1.44, 2.95, 10.64], [-2.87, 5.9, 12.34], [-1.44, 4.42, 13.19], [-2.87, 4.42, 14.91], [-1.43, 2.94, 15.74], [-2.87, 2.95, 17.47], [-1.4, 4.34, 18.14], [-0.0, 2.95, 7.25], [-7.18, 1.47, 8.09], [-0.0, 1.47, 9.78], [-7.18, 5.9, 10.64], [0.0, 2.95, 12.34], [-7.18, 1.47, 13.19], [-8.62, 1.47, 14.9], [-7.18, 0.0, 15.75], [-8.62, 5.89, 17.48], [-7.16, 1.46, 18.13], [-0.0, 5.89, 7.25], [-7.18, 4.42, 8.09], [-0.0, 4.42, 9.78], [-7.18, 2.95, 10.64], [0.0, 5.9, 12.34], [-7.18, 4.42, 13.19], [-8.62, 4.42, 14.9], [-7.18, 2.95, 15.73], [-8.61, 2.94, 17.45], [-7.21, 4.44, 18.13], [-0.0, 1.02, 31.18], [-7.19, 2.98, 31.18], [-7.91, 4.94, 30.01], [-0.72, 2.98, 30.01], [-7.19, 2.98, 28.71], [-0.0, 1.02, 28.71], [-0.72, 2.98, 27.46], [-7.9, 4.95, 27.46], [-0.01, 1.01, 26.2], [-7.19, 2.98, 26.2], [-7.9, 4.95, 24.92], [-0.71, 2.97, 24.93], [-7.19, 2.98, 23.64], [-8.62, 1.02, 23.65], [-0.69, 3.01, 22.35], [-7.91, 4.95, 22.36], [-0.03, 1.06, 21.11], [-7.19, 2.98, 21.08], [-7.78, 4.89, 19.89], [-1.09, 3.36, 19.78], [-2.88, 2.98, 31.18], [-1.44, 4.95, 31.18], [-2.16, 1.01, 30.01], [-3.59, 4.95, 30.01], [-1.44, 4.95, 28.71], [-2.88, 2.98, 28.71], [-3.6, 4.95, 27.46], [-2.16, 1.02, 27.46], [-2.88, 2.98, 26.2], [-1.44, 4.95, 26.2], [-2.15, 1.01, 24.95], [-3.6, 4.95, 24.95], [-1.42, 4.93, 23.69], [-2.88, 2.98, 23.73], [-3.6, 4.94, 22.47], [-2.15, 1.01, 22.46], [-2.87, 2.99, 21.36], [-1.47, 5.08, 21.18], [-2.14, 1.19, 19.94], [-3.63, 4.77, 19.95], [-5.75, 4.95, 31.18], [-4.31, 1.02, 31.18], [-5.04, 2.98, 30.01], [-6.47, 1.02, 30.01], [-4.31, 1.02, 28.71], [-5.75, 4.95, 28.71], [-6.47, 1.02, 27.46], [-5.03, 2.98, 27.46], [-5.75, 4.95, 26.2], [-4.31, 1.01, 26.2], [-5.04, 2.99, 24.93], [-6.48, 1.02, 24.92], [-4.33, 1.03, 23.69], [-5.76, 4.94, 23.65], [-6.48, 1.01, 22.36], [-5.06, 2.95, 22.34], [-5.73, 4.9, 21.12], [-4.29, 0.88, 21.2], [-4.6, 2.56, 19.76], [-6.58, 1.07, 19.89]], "largest_force_eV_per_A": 0.021}, "run_times": ["structure search with the learned potential PET-MAD and D3 (120 atoms): 152 s on 16 vCPUs (Intel Xeon).", "r²SCAN+rVV10 relaxation of a slab in our DFT code, 5 runs (60 to 120 atoms): 25 to 284 s each on 16 vCPUs (AMD EPYC, Intel Xeon).", "r²SCAN+rVV10 single point of a slab in our DFT code, 5 runs (60 to 120 atoms): 49 to 424 s each on 16 vCPUs (AMD EPYC)."]}